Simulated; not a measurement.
{"material": "bilayer Nb₃TeI₇", "family": "bilayers of layered halides, oxides and other crystals", "design": {"layer": "Nb3TeI7"}, "joint": "bilayer Nb₃TeI₇", "method": "Two layers in vacuum, at 0 K, with their atoms and lattice relaxed in r²SCAN+rVV10 (PAW, 500 eV, and 700 eV for the lattice). They are also pressed up to 1.2 Å closer and relaxed again, and the lower minimum is kept. Stiffnesses are those between the layers' centres of mass, with each plane of atoms free to move as a whole, and that for shear is the mean of two directions. The parted layers keep the joint's lattice. Where a crystal has two unlike gaps that alternate, only one is calculated. Band gaps are found on a k-mesh, where any spin–orbit shift is r²SCAN's, and any shift to HSE06 is interpolated from a mesh that may be coarser. Energies and forces have no spin–orbit coupling or dipole correction. No other stacking, magnetic order or charge-density wave is sought.", "check_against_measurements": {"summary": "The gap was compared with those of 43 bulk crystals (Crystallography Open Database), 36 of them with halogens outermost. On the 40 that gave a value it was 0.02 Å too wide on average, and 0.11 Å off in a change between two of them, against 1.0 Å for predicting none. Only three had gaps under 2 Å, which came out about 0.16 Å too narrow, and without them the error is 0.09 Å against 0.46. All but one had at most 8 atoms in a layer's cell, as only half of the list does. The comparison leaves out hydroxides, which are unchecked, and five layers with pnictogens outermost that had been compared earlier, one of which was 1.1 Å wider than its bulk crystal. The stiffnesses were compared with 13 crystals' each, nearly all from a bulk crystal's elastic constants or vibrations, which needn't be a bilayer's. A change in the shear stiffness was off by a factor of 2.3, against 2.7 for predicting none, and one in the normal stiffness by a factor of 2.6, which is no better than predicting none. Without that same pnictogen the factors are 1.5 and 1.9. The work of separation is unchecked.", "properties": {"gap between the layers": {"bar": "met", "least_change_taken_as_resolved": "0.35 Å"}}, "failed": {"normal stiffness": "an error in a change of 0.96 in the logarithm, against a bar of 0.25 and 0.88 for predicting no change"}}, "start": "The layers began as they lie in a library's structure of the crystal, in space group 156, which a learned potential had relaxed. Their gap began at 3.58 Å. Once relaxed, they were pressed 1.2 Å closer and relaxed again, which led to the same energy, within 0.002 J/m².", "spins": "The calculation has no spin polarisation, since parallel spins didn't lower the energy of one layer, as it began, by over 5 meV a cell.", "k_mesh": [8, 8], "values": {"normal_stiffness_GPa_per_nm": 45.3, "breathing_mode_per_cm": 24.6, "breathing_mode_share_of_rigid_motion": 1.0, "shear_stiffness_GPa_per_nm": 14.3, "shear_modes_per_cm": [13.8, 13.8], "gap_between_outermost_nuclei_angstrom": 3.082, "nearest_atoms": "I–Te", "nearest_distance_angstrom": 3.81, "work_of_separation_J_per_m2": 0.262, "rigid_pull_angstrom_and_J_per_m2": [[-0.3615, 0.045], [-0.1815, 0.0095], [-0.0015, 0.0], [0.1785, 0.0065], [0.3585, 0.022], [0.5385, 0.0421], [0.7185, 0.0636], [0.8985, 0.0849], [1.0785, 0.1048]], "one_layer_as_it_lies_in_the_joint": {"method": "HSE06 plus r²SCAN's spin–orbit shift", "band_gap_eV": 1.29}, "bilayer": {"method": "HSE06 plus r²SCAN's spin–orbit shift", "band_gap_eV": 0.71}}, "structure_before_relaxing": {"lattice_angstrom": [[7.7828, 0.0, 0.0], [-3.8914, 6.7401, 0.0], [0.0, 0.0, 25.92]], "symbols": ["Nb", "Nb", "Nb", "I", "I", "Te", "I", "I", "I", "I", "I", "Nb", "Nb", "Nb", "I", "I", "Te", "I", "I", "I", "I", "I"], "positions_angstrom": [[2.34, 5.844, 9.32], [-2.34, 5.844, 9.32], [0.0, 1.792, 9.32], [3.891, 4.506, 11.168], [1.955, 3.365, 7.802], [0.0, 0.0, 7.245], [3.891, 0.01, 7.802], [5.848, 1.117, 11.168], [0.0, 4.493, 10.836], [5.828, 3.365, 7.802], [1.935, 1.117, 11.168], [2.34, 5.844, 16.827], [-2.34, 5.844, 16.827], [0.0, 1.792, 16.827], [3.891, 4.506, 18.675], [1.955, 3.365, 15.309], [0.0, 0.0, 14.752], [3.891, 0.01, 15.309], [5.848, 1.117, 18.675], [0.0, 4.493, 18.343], [5.828, 3.365, 15.309], [1.935, 1.117, 18.675]], "layer": [0, 0, 0, 0, 0, 0, 0, 0, 0, 0, 0, 1, 1, 1, 1, 1, 1, 1, 1, 1, 1, 1]}, "structure": {"lattice_angstrom": [[7.6651, 0.0, 0.0], [-3.8325, 6.6382, 0.0], [0.0, 0.0, 25.92]], "symbols": ["Nb", "Nb", "Nb", "I", "I", "Te", "I", "I", "I", "I", "I", "Nb", "Nb", "Nb", "I", "I", "Te", "I", "I", "I", "I", "I"], "positions_angstrom": [[2.315, 5.762, 9.576], [-2.315, 5.762, 9.576], [0.0, 1.752, 9.576], [3.833, 4.394, 11.42], [1.934, 3.309, 8.045], [0.0, 0.0, 7.497], [3.833, 0.02, 8.045], [5.721, 1.122, 11.42], [0.0, 4.425, 11.07], [5.731, 3.309, 8.045], [1.944, 1.122, 11.42], [2.312, 5.76, 16.568], [-2.312, 5.76, 16.568], [0.0, 1.756, 16.568], [3.833, 4.404, 18.424], [1.935, 3.308, 15.031], [0.0, 0.0, 14.502], [3.833, 0.021, 15.031], [5.73, 1.117, 18.424], [0.0, 4.425, 18.042], [5.73, 3.308, 15.031], [1.935, 1.117, 18.424]], "layer": [0, 0, 0, 0, 0, 0, 0, 0, 0, 0, 0, 1, 1, 1, 1, 1, 1, 1, 1, 1, 1, 1]}, "run_times": ["r²SCAN+rVV10 single points, 2 runs (11 atoms): 23 to 62 s each on 16 vCPUs (AMD EPYC, Intel Xeon).", "r²SCAN+rVV10 relaxation of the lattice in the DFT code, 2 runs (22 atoms): 554 to 611 s each on 16 vCPUs (AMD EPYC, Intel Xeon).", "r²SCAN+rVV10 relaxation, 3 runs (11 to 22 atoms): 38 to 98 s each on 16 vCPUs (AMD EPYC, Intel Xeon).", "r²SCAN+rVV10 single points, 9 runs (22 atoms): 180 to 664 s each on 16 vCPUs (AMD EPYC, Intel Xeon).", "r²SCAN+rVV10 band edges, 4 runs (11 to 22 atoms): 12 to 39 s each on 16 vCPUs (AMD EPYC).", "r²SCAN spin–orbit band edges (11 atoms): 88 s on 16 vCPUs (AMD EPYC).", "HSE06 band edges, 2 runs (11 to 22 atoms): 67 to 325 s each on 16 vCPUs (AMD EPYC).", "r²SCAN spin–orbit band edges (22 atoms): 254 s on 60 vCPUs (AMD EPYC)."]}